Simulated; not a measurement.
{"formula": "Ca2AgBiS4", "space_group": "Fmm2", "property": "effective masses", "method": {"name": "r²SCAN without spin–orbit coupling or phonons, as the bare bands' conductivity masses, averaged over each edge's carriers at 300 K", "program": "The DFT code and BoltzTraP2 26.3.1"}, "notes": ["A carrier's mass is the harmonic mean over directions.", "The distance to the next band is the least at one k-point, among the states within 0.1 eV of the edge.", "Spin–orbit coupling on its heavy atoms can change the masses markedly.", "Coordinates of k are in the reciprocal axes of the conventional cell.", "The remaining notes are on the crystal's structure and ground state.", "The ground state's two gaps alone don't show whether spin–orbit coupling has inverted the bands.", "r²SCAN puts Cu's and Ag's filled d levels too high, so such a compound's gap is typically 0.6 to 1.1 eV too narrow, and can close.", "With spin–orbit coupling a gap in r²SCAN is usually too narrow, unless the bands are inverted, so it needn't be nearer the real one than the gap without."], "caution": "Some of these results are doubtful; see the notes after them.", "structure": {"cell": {"a": 8.003, "b": 11.466, "c": 8.03}, "sites": [["Ag", "4a", 0, 0, 0], ["Ca", "8b", 0.25, 0.25, 0.2178], ["Bi", "4a", 0, 0, 0.4846], ["S", "8c", 0, 0.2459, 0.4687], ["S", "8d", 0.2394, 0, 0.7117]], "relaxed_in": "r²SCAN", "starting_structure": "a calculated one from the Alexandria database"}, "values": {"electron_mass_mₑ": 0.26, "electron_masses_by_direction_mₑ": {"along c": 0.15, "along a": 0.21, "along b": 3.1}, "electron_density_of_states_mass_mₑ": 0.45, "effective_density_of_conduction_states_at_300_K_per_cm3": 7.5e+18, "conduction_bottom_at": "zone-boundary point k = (1, 0, 0)", "distance_to_the_next_conduction_band_eV": 0.09, "hole_mass_mₑ": 0.66, "hole_masses_by_direction_mₑ": {"along a": 0.4, "along c": 0.5, "along b": 32}, "hole_density_of_states_mass_mₑ": 1.8, "effective_density_of_valence_states_at_300_K_per_cm3": 5.9e+19, "valence_top_at": "zone-boundary point k = (1, 0, 0)", "distance_to_the_next_valence_band_eV": 0.05}, "ground_state": {"method": "r²SCAN", "program": "dft", "energy_above_hull_meV_per_atom": 13, "magnetic_order": "none"}, "notes_on_the_results": {"notes": ["HSE06 puts the valence top at zone-boundary point k = (0, 0, 1), so the holes' masses may differ from these."], "on_the_method": {"known_error": "Spin–orbit coupling takes much of this crystal's gap, so these masses can be far off, which our tests don't cover."}}, "run_times": {"this_property": ["r²SCAN single point with band energies (8 atoms, 128 k-points, bands at 58 k-points): 22 s on 4 vCPUs (AMD EPYC).", "r²SCAN single point with band energies, 5 runs (8 atoms, 128 k-points): from 20 s (bands at 253 k-points) to 59 s (bands at 254 k-points) on 16 vCPUs (AMD EPYC), summing to 2.5 min.", "BoltzTraP2, band interpolation and Boltzmann transport (8 atoms, 4 bands, 795 irreducible k-points): 24 s on 4 vCPUs (Intel Xeon).", "Together these used 43 vCPU-minutes."]}}